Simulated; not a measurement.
{"formula": "Cu2InAlTe4", "space_group": "I-42m", "property": "point defect", "of": {"defect": "In on Al's site"}, "method": {"name": "r²SCAN+rVV10 supercell at one k-point, searched from several starting structures in PBEsol, corrected for its size, and set against HSE06's band edges", "program": "VASP 6.6.1, with our DFT code for the band edges and the permittivity, and pydefect 0.10.1 for the correction"}, "notes": ["Charges from +2 to −2 were calculated, in a supercell of 48 atoms whose images lie 11.4 Å apart. There, at one mean-value k-point, away from Γ, VASP relaxed 15 defect structures with PBEsol, and then, with r²SCAN+rVV10, the best at each charge that the defect held. A relaxation stops, often at its first step in the second functional, once it is predicted to gain under 4 meV more in the first or 8 meV in the second, and that gain is counted. One that runs out of steps may have up to 50 meV left. The size correction (after Kumagai and Oba) uses a static permittivity of 11.5 to 12.0 by axis.", "An electron that might trap itself beside it wasn't sought. Only the nearest neighbours are listed, so longer bonds may be left out.", "The remaining notes are on the crystal's structure and ground state.", "r²SCAN+rVV10 puts Cu's and Ag's filled d levels too high, so such a compound's gap is typically 0.6 to 1.1 eV too narrow, and can close.", "With spin–orbit coupling a gap in r²SCAN+rVV10 is usually too narrow, so it needn't be nearer the real one than the gap without."], "structure": {"cell": {"a": 6.1, "c": 12.197}, "sites": [["Cu", "4d", 0, 0.5, 0.25], ["In", "2a", 0, 0, 0], ["Al", "2b", 0, 0, 0.5], ["Te", "8i", 0.2372, 0.2372, 0.3638]], "relaxed_in": "r²SCAN+rVV10", "starting_structure": "a calculated one from the Alexandria database"}, "values": {"host_band_gap_eV": 1.19, "stable_charges": [0], "transition_levels": [], "formation_energy_with_fermi_level_at_valence_band_top_eV": {"0": 0.06}, "formation_energy_with_fermi_level_in_mid_gap_eV": 0.06, "growth_for_these_energies": {"favours_the_defect": "most", "chemical_potentials_from_elements_at_0_K_eV": {"In": -0.52, "Al": -0.78}, "in_equilibrium_with": ["solid CuAlTe₂ from the Materials Project", "solid CuInTe₂ from the Materials Project"]}}, "ground_state": {"method": "r²SCAN+rVV10", "program": "our DFT code", "energy_above_hull_meV_per_atom": 3, "magnetic_order": "none"}, "notes_on_the_results": {"notes": ["Aligned by the mean electrostatic potential, HSE06's valence-band top lies 0.45 eV below r²SCAN+rVV10's, and its conduction-band bottom 0.09 eV above r²SCAN+rVV10's, whose gap is 0.65 eV with the supercell's settings. These values leave out spin–orbit coupling, which narrows the ground state's gap by 0.16 eV. Unless it is said below, a deep level stays put while those edges move, so its depth changes by that edge's shift.", "The defect is neutral at every Fermi level, with no level in the gap.", "At a charge of 0, it has 4 Te at 2.79 Å, where Al had 4 Te at 2.64 Å.", "These energies put the crystal 3 meV per atom above its competing phases of other formulas, which is within the functional's error, so it is taken as level with them, which narrows the chemical potentials' range or fixes them."], "on_the_method": {"known_error": "This sort of defect wasn't checked systematically, but donors' levels deeper than 0.1 eV were 0.4 eV from measured ones on average, and anion vacancies' 0.6 eV; formation energies were 0.5 eV off for Schottky and Frenkel pairs, nearly all in halides, and a like calculation of neutral oxygen vacancies was 0.8 eV off."}}, "run_times": {"this_property": ["Our DFT code, r²SCAN single point, 2 runs (8 atoms): 9 s (75 k-points) and 13 s (200 k-points) on 4 vCPUs (AMD EPYC).", "Our DFT code, r²SCAN single point with band energies, 3 runs (8 atoms): from 9 s (5×5×5 k-mesh, bands at 7 k-points) to 28 s (5×5×5 k-mesh, bands at 70 k-points) on 4 vCPUs, summing to 46 s.", "Our DFT code, HSE06 single point with band energies (8 atoms, 75 k-points, bands at 2 k-points): 67 s on 16 vCPUs (AMD EPYC).", "Our DFT code, r²SCAN DFPT Γ-point phonons, permittivity and Born charges with their ground state (8 atoms, 200 k-points, further k-points of its own for the field's response): 75 s on 16 vCPUs (AMD EPYC).", "pydefect, finite-size charge corrections, 12 runs: 2 to 4 s each on 4 vCPUs (AMD EPYC), summing to 30 s.", "Its runs, timed or not, include those on the perfect crystal, and any on an element, but not those behind its hull of competing phases."]}}